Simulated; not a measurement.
{"material": "amorphous Ti₀.₈Hf₀.₂O₂ on GaN", "family": "amorphous insulators on GaN and silicon carbide", "design": {"channel": "GaN", "host": "Ti", "guest": "Hf", "share": 0.2, "nitrogen": 0}, "what": "one periodic stack of amorphous Ti₀.₈Hf₀.₂O₂ and GaN(0001), with two interfaces", "formula": "Ga120Hf7Ti28H18N120O79", "method": "Quenched from the melt with the learned potential PET-MAD, and partly relaxed in r²SCAN with the channel's inner planes held. The barriers use this stack's line-up, HSE06 edges for the channel, and dielectric-dependent PBE0 edges for the vibrating glass. The channel is two mirrored halves, whose backs are capped with hydrogen and face each other across a gap.", "check_against_measurements": {"summary": "Barriers for holes were compared with 18 photoemission values from three groups, mostly of simple oxides on GaN. A change of insulator within one group's values was 0.63 eV off, against 1.03 eV for predicting no change, but among the metal oxides alone it was hardly better than predicting no change. Barriers for electrons failed the same check (1.6 eV off, no better than no change), and oxynitrides, the interface's own dipole and the other properties are unchecked.", "properties": {"barrier for holes": {"bar": "missed, with an error in a change of 0.63 eV, where 0.5 was allowed and predicting no change gives 1.03", "least_change_taken_as_resolved": "0.65 eV"}}, "failed": {"barrier for electrons": "an error in a change of 1.63 eV, against a bar of 0.50 and 1.60 for predicting no change"}}, "known_limit": "Against 12 measured cases on GaN and SiC, ten of this method's conduction edges were within about 0.8 eV, as often high as low. MgO's was about 3 eV too low, and that of an oxide of Al and Ti 1.5 eV too high. So a change in the barrier for electrons between insulators was no better than predicting none.", "caveats": ["By our own rule, a cell is partly crystallised if its cations' strongest Bragg peak is over half a perfect crystal's. Glassy ones have 0.15 to 0.4 of it, and some lie between.", "The hybrid's gaps of these glasses can miss those of real films by about 2 eV either way. Silica's is 9.9 eV against a measured 8.9 (Afanas'ev and Stesmans, 2000), and MgO's barriers on GaN are 2.3 eV for holes and 0.1 for electrons, against a measured 1.2 and 2.8 (Supardan and colleagues, 2019)."], "against_photoemission": "This very pair wasn't compared. In the check's TiO₂ on GaN, the insulator's conduction edge over the channel's valence edge is 0.53 eV above one group's measured value, and the barrier for holes is 0.34 eV above one group's measured value. This design may miss by another amount.", "quench_ps": 13.8, "partly_crystallised": false, "strongest_bragg_peak_of_the_cations": 0.232, "barriers_ev": {"electrons": 0.694, "holes": 0.957}, "r2scan_gap_at_one_k_point_ev": 2.247, "largest_force_left_ev_angstrom": 0.54, "structure_from_learned_potential": {"lattice_angstrom": [[9.567, 5.524, 0.0], [-9.567, 5.524, 0.0], [0.0, 0.0, 44.079]], "sites_fractional": [["Ga", 0.9998, 0.5064, 0.6347], ["Ga", 0.1656, 0.8322, 0.6392], ["Ga", 0.999, 0.996, 0.634], ["Ga", 0.168, 0.3376, 0.6389], ["Ga", 0.3371, 0.6723, 0.6342], ["Ga", 0.3324, 0.1666, 0.6358], ["Ga", 0.5054, 0.5016, 0.6363], ["Ga", 0.6708, 0.8362, 0.6363], ["Ga", 0.4985, 0.0005, 0.6358], ["Ga", 0.6637, 0.3303, 0.6373], ["Ga", 0.8303, 0.6606, 0.6362], ["Ga", 0.8372, 0.1659, 0.6369], ["N", 0.1714, 0.6715, 0.6214], ["N", 0.3303, 0.9987, 0.6217], ["N", 0.1662, 0.1706, 0.6231], ["N", 0.336, 0.5019, 0.6228], ["N", 0.5043, 0.8375, 0.6216], ["N", 0.4996, 0.3335, 0.6219], ["N", 0.6667, 0.6685, 0.6214], ["N", 0.8356, 0.0012, 0.6203], ["N", 0.6689, 0.1663, 0.6231], ["N", 0.8269, 0.4933, 0.6208], ["N", 0.9989, 0.8264, 0.622], ["N", 0.0029, 0.3384, 0.6236], ["Ga", 0.1675, 0.6683, 0.5774], ["Ga", 0.3323, 0.9991, 0.5778], ["Ga", 0.1669, 0.1678, 0.578], ["Ga", 0.3337, 0.4998, 0.578], ["Ga", 0.5012, 0.8343, 0.5774], ["Ga", 0.5004, 0.3335, 0.5776], ["Ga", 0.6668, 0.6671, 0.5776], ["Ga", 0.8332, 0.0, 0.577], ["Ga", 0.6673, 0.167, 0.5781], ["Ga", 0.8318, 0.4988, 0.5772], ["Ga", 0.0002, 0.8315, 0.5778], ["Ga", 0.0007, 0.334, 0.5783], ["N", 0.0, 0.5, 0.5631], ["N", 0.1667, 0.8333, 0.5631], ["N", 0.0, 0.0, 0.5631], ["N", 0.1667, 0.3333, 0.5631], ["N", 0.3333, 0.6667, 0.5631], ["N", 0.3333, 0.1667, 0.5631], ["N", 0.5, 0.5, 0.5631], ["N", 0.6667, 0.8333, 0.5631], ["N", 0.5, 0.0, 0.5631], ["N", 0.6667, 0.3333, 0.5631], ["N", 0.8333, 0.6667, 0.5631], ["N", 0.8333, 0.1667, 0.5631], ["Ga", 0.0, 0.5, 0.5187], ["Ga", 0.1667, 0.8333, 0.5187], ["Ga", 0.0, 0.0, 0.5187], ["Ga", 0.1667, 0.3333, 0.5187], ["Ga", 0.3333, 0.6667, 0.5187], ["Ga", 0.3333, 0.1667, 0.5187], ["Ga", 0.5, 0.5, 0.5187], ["Ga", 0.6667, 0.8333, 0.5187], ["Ga", 0.5, 0.0, 0.5187], ["Ga", 0.6667, 0.3333, 0.5187], ["Ga", 0.8333, 0.6667, 0.5187], ["Ga", 0.8333, 0.1667, 0.5187], ["N", 0.1667, 0.6667, 0.5042], ["N", 0.3333, 1.0, 0.5042], ["N", 0.1667, 0.1667, 0.5042], ["N", 0.3333, 0.5, 0.5042], ["N", 0.5, 0.8333, 0.5042], ["N", 0.5, 0.3333, 0.5042], ["N", 0.6667, 0.6667, 0.5042], ["N", 0.8333, 1.0, 0.5042], ["N", 0.6667, 0.1667, 0.5042], ["N", 0.8333, 0.5, 0.5042], ["N", 0.0, 0.8333, 0.5042], ["N", 1.0, 0.3333, 0.5042], ["Ga", 0.1667, 0.6667, 0.4598], ["Ga", 0.3333, 1.0, 0.4598], ["Ga", 0.1667, 0.1667, 0.4598], ["Ga", 0.3333, 0.5, 0.4598], ["Ga", 0.5, 0.8333, 0.4598], ["Ga", 0.5, 0.3333, 0.4598], ["Ga", 0.6667, 0.6667, 0.4598], ["Ga", 0.8333, 1.0, 0.4598], ["Ga", 0.6667, 0.1667, 0.4598], ["Ga", 0.8333, 0.5, 0.4598], ["Ga", 0.0, 0.8333, 0.4598], ["Ga", 1.0, 0.3333, 0.4598], ["N", 0.0, 0.5, 0.4452], ["N", 0.1667, 0.8333, 0.4452], ["N", 0.0, 0.0, 0.4452], ["N", 0.1667, 0.3333, 0.4452], ["N", 0.3333, 0.6667, 0.4452], ["N", 0.3333, 0.1667, 0.4452], ["N", 0.5, 0.5, 0.4452], ["N", 0.6667, 0.8333, 0.4452], ["N", 0.5, 0.0, 0.4452], ["N", 0.6667, 0.3333, 0.4452], ["N", 0.8333, 0.6667, 0.4452], ["N", 0.8333, 0.1667, 0.4452], ["Ga", 0.0, 0.5, 0.4008], ["Ga", 0.1667, 0.8333, 0.4008], ["Ga", 0.0, 0.0, 0.4008], ["Ga", 0.1667, 0.3333, 0.4008], ["Ga", 0.3333, 0.6667, 0.4008], ["Ga", 0.3333, 0.1667, 0.4008], ["Ga", 0.5, 0.5, 0.4008], ["Ga", 0.6667, 0.8333, 0.4008], ["Ga", 0.5, 0.0, 0.4008], ["Ga", 0.6667, 0.3333, 0.4008], ["Ga", 0.8333, 0.6667, 0.4008], ["Ga", 0.8333, 0.1667, 0.4008], ["N", 0.1667, 0.6667, 0.3863], ["N", 0.3333, 1.0, 0.3863], ["N", 0.1667, 0.1667, 0.3863], ["N", 0.3333, 0.5, 0.3863], ["N", 0.5, 0.8333, 0.3863], ["N", 0.5, 0.3333, 0.3863], ["N", 0.6667, 0.6667, 0.3863], ["N", 0.8333, 1.0, 0.3863], ["N", 0.6667, 0.1667, 0.3863], ["N", 0.8333, 0.5, 0.3863], ["N", 0.0, 0.8333, 0.3863], ["N", 1.0, 0.3333, 0.3863], ["H", 0.3333, 1.0, 0.3632], ["H", 0.1667, 0.1667, 0.3632], ["H", 0.3333, 0.5, 0.3632], ["H", 0.5, 0.8333, 0.3632], ["H", 0.6667, 0.6667, 0.3632], ["H", 0.6667, 0.1667, 0.3632], ["H", 0.8333, 0.5, 0.3632], ["H", 0.0, 0.8333, 0.3632], ["H", 1.0, 0.3333, 0.3632], ["Ga", 0.9991, 0.5014, 0.0001], ["Ga", 0.1626, 0.8278, 0.9978], ["Ga", 0.9994, 0.0054, 0.9982], ["Ga", 0.167, 0.3339, 0.0008], ["Ga", 0.3335, 0.6651, 0.002], ["Ga", 0.3262, 0.1591, 0.9977], ["Ga", 0.4998, 0.497, 0.0017], ["Ga", 0.6637, 0.8317, 0.0012], ["Ga", 0.4936, 0.9987, 0.0016], ["Ga", 0.6638, 0.3319, 0.9991], ["Ga", 0.8329, 0.6655, 0.0002], ["Ga", 0.8258, 0.1622, 0.001], ["N", 0.1654, 0.6653, 0.0147], ["N", 0.3252, 0.9939, 0.0144], ["N", 0.1667, 0.1676, 0.0146], ["N", 0.3342, 0.4991, 0.0157], ["N", 0.4972, 0.8326, 0.0157], ["N", 0.4946, 0.3268, 0.0136], ["N", 0.6663, 0.6659, 0.0147], ["N", 0.8314, 0.9991, 0.0148], ["N", 0.6616, 0.1661, 0.0155], ["N", 0.8317, 0.4992, 0.015], ["N", 0.9998, 0.8361, 0.0127], ["N", 0.9963, 0.3309, 0.0136], ["Ga", 0.1664, 0.667, 0.0588], ["Ga", 0.3317, 0.9992, 0.0585], ["Ga", 0.1671, 0.1665, 0.0585], ["Ga", 0.3335, 0.4997, 0.0595], ["Ga", 0.4999, 0.8335, 0.0594], ["Ga", 0.499, 0.3313, 0.0582], ["Ga", 0.6671, 0.6668, 0.059], ["Ga", 0.8338, 0.0001, 0.0588], ["Ga", 0.666, 0.1669, 0.0592], ["Ga", 0.833, 0.4998, 0.0588], ["Ga", 0.0007, 0.8344, 0.0578], ["Ga", 0.9996, 0.3331, 0.0585], ["N", 0.0, 0.5, 0.0734], ["N", 0.1667, 0.8333, 0.0734], ["N", 0.0, 0.0, 0.0734], ["N", 0.1667, 0.3333, 0.0734], ["N", 0.3333, 0.6667, 0.0734], ["N", 0.3333, 0.1667, 0.0734], ["N", 0.5, 0.5, 0.0734], ["N", 0.6667, 0.8333, 0.0734], ["N", 0.5, 0.0, 0.0734], ["N", 0.6667, 0.3333, 0.0734], ["N", 0.8333, 0.6667, 0.0734], ["N", 0.8333, 0.1667, 0.0734], ["Ga", 0.0, 0.5, 0.1178], ["Ga", 0.1667, 0.8333, 0.1178], ["Ga", 0.0, 0.0, 0.1178], ["Ga", 0.1667, 0.3333, 0.1178], ["Ga", 0.3333, 0.6667, 0.1178], ["Ga", 0.3333, 0.1667, 0.1178], ["Ga", 0.5, 0.5, 0.1178], ["Ga", 0.6667, 0.8333, 0.1178], ["Ga", 0.5, 0.0, 0.1178], ["Ga", 0.6667, 0.3333, 0.1178], ["Ga", 0.8333, 0.6667, 0.1178], ["Ga", 0.8333, 0.1667, 0.1178], ["N", 0.1667, 0.6667, 0.1324], ["N", 0.3333, 1.0, 0.1324], ["N", 0.1667, 0.1667, 0.1324], ["N", 0.3333, 0.5, 0.1324], ["N", 0.5, 0.8333, 0.1324], ["N", 0.5, 0.3333, 0.1324], ["N", 0.6667, 0.6667, 0.1324], ["N", 0.8333, 1.0, 0.1324], ["N", 0.6667, 0.1667, 0.1324], ["N", 0.8333, 0.5, 0.1324], ["N", 0.0, 0.8333, 0.1324], ["N", 1.0, 0.3333, 0.1324], ["Ga", 0.1667, 0.6667, 0.1768], ["Ga", 0.3333, 1.0, 0.1768], ["Ga", 0.1667, 0.1667, 0.1768], ["Ga", 0.3333, 0.5, 0.1768], ["Ga", 0.5, 0.8333, 0.1768], ["Ga", 0.5, 0.3333, 0.1768], ["Ga", 0.6667, 0.6667, 0.1768], ["Ga", 0.8333, 1.0, 0.1768], ["Ga", 0.6667, 0.1667, 0.1768], ["Ga", 0.8333, 0.5, 0.1768], ["Ga", 0.0, 0.8333, 0.1768], ["Ga", 1.0, 0.3333, 0.1768], ["N", 0.0, 0.5, 0.1913], ["N", 0.1667, 0.8333, 0.1913], ["N", 0.0, 0.0, 0.1913], ["N", 0.1667, 0.3333, 0.1913], ["N", 0.3333, 0.6667, 0.1913], ["N", 0.3333, 0.1667, 0.1913], ["N", 0.5, 0.5, 0.1913], ["N", 0.6667, 0.8333, 0.1913], ["N", 0.5, 0.0, 0.1913], ["N", 0.6667, 0.3333, 0.1913], ["N", 0.8333, 0.6667, 0.1913], ["N", 0.8333, 0.1667, 0.1913], ["Ga", 0.0, 0.5, 0.2357], ["Ga", 0.1667, 0.8333, 0.2357], ["Ga", 0.0, 0.0, 0.2357], ["Ga", 0.1667, 0.3333, 0.2357], ["Ga", 0.3333, 0.6667, 0.2357], ["Ga", 0.3333, 0.1667, 0.2357], ["Ga", 0.5, 0.5, 0.2357], ["Ga", 0.6667, 0.8333, 0.2357], ["Ga", 0.5, 0.0, 0.2357], ["Ga", 0.6667, 0.3333, 0.2357], ["Ga", 0.8333, 0.6667, 0.2357], ["Ga", 0.8333, 0.1667, 0.2357], ["N", 0.1667, 0.6667, 0.2502], ["N", 0.3333, 1.0, 0.2502], ["N", 0.1667, 0.1667, 0.2502], ["N", 0.3333, 0.5, 0.2502], ["N", 0.5, 0.8333, 0.2502], ["N", 0.5, 0.3333, 0.2502], ["N", 0.6667, 0.6667, 0.2502], ["N", 0.8333, 1.0, 0.2502], ["N", 0.6667, 0.1667, 0.2502], ["N", 0.8333, 0.5, 0.2502], ["N", 0.0, 0.8333, 0.2502], ["N", 1.0, 0.3333, 0.2502], ["H", 0.3333, 1.0, 0.2733], ["H", 0.1667, 0.1667, 0.2733], ["H", 0.3333, 0.5, 0.2733], ["H", 0.5, 0.8333, 0.2733], ["H", 0.6667, 0.6667, 0.2733], ["H", 0.6667, 0.1667, 0.2733], ["H", 0.8333, 0.5, 0.2733], ["H", 0.0, 0.8333, 0.2733], ["H", 1.0, 0.3333, 0.2733], ["O", 0.6337, 0.1657, 0.7774], ["O", 0.6845, 0.3528, 0.958], ["O", 0.8697, 0.1516, 0.6772], ["O", 0.6921, 0.857, 0.6775], ["O", 0.355, 0.6867, 0.6773], ["Ti", 0.4659, 0.1558, 0.7005], ["O", 0.2922, 0.8136, 0.8463], ["O", 0.753, 0.0017, 0.7345], ["O", 0.5222, 0.2978, 0.731], ["O", 0.6611, 0.9926, 0.903], ["O", 0.4768, 0.9995, 0.6778], ["O", 0.0104, 0.447, 0.7122], ["O", 0.6243, 0.3085, 0.6795], ["O", 0.8584, 0.6648, 0.7991], ["O", 0.2008, 0.3845, 0.6814], ["O", 0.8435, 0.8811, 0.8382], ["Ti", 0.6315, 0.9836, 0.9435], ["Ti", 0.3785, 0.8422, 0.7059], ["Ti", 0.1193, 0.4665, 0.8125], ["O", 0.4691, 0.7873, 0.7326], ["O", 0.5318, 0.615, 0.908], ["O", 0.5688, 0.9946, 0.823], ["O", 0.0048, 0.0521, 0.9585], ["Ti", 0.5329, 0.2934, 0.7727], ["O", 0.0474, 0.8353, 0.8441], ["Ti", 0.2502, 0.2269, 0.8051], ["O", 0.3682, 0.1134, 0.7872], ["O", 0.8574, 0.8442, 0.7707], ["Ti", 0.3543, 0.4996, 0.9371], ["O", 0.2893, 0.5756, 0.9057], ["Hf", 0.666, 0.5566, 0.926], ["O", 0.9037, 0.3485, 0.8069], ["O", 0.376, 0.8542, 0.7796], ["O", 0.0893, 0.8501, 0.9047], ["O", 0.0771, 0.6215, 0.9033], ["O", 0.9861, 0.9659, 0.6749], ["O", 0.1771, 0.8513, 0.6817], ["Ti", 0.7308, 0.1865, 0.8135], ["O", 0.0685, 0.062, 0.7928], ["O", 0.4165, 0.3536, 0.7858], ["O", 0.5786, 0.4112, 0.8904], ["Ti", 0.7012, 0.9095, 0.8248], ["O", 0.1668, 0.3312, 0.81], ["Hf", 0.2865, 0.0059, 0.9216], ["Ti", 0.8111, 0.6536, 0.7556], ["O", 0.3367, 0.1584, 0.6777], ["O", 0.9282, 0.046, 0.8948], ["O", 0.2844, 0.1896, 0.8423], ["O", 0.1465, 0.7885, 0.955], ["Ti", 0.717, 0.3887, 0.8741], ["O", 0.8309, 0.7318, 0.9035], ["O", 0.8336, 0.6639, 0.9581], ["Ti", 0.0862, 0.9322, 0.7067], ["Ti", 0.0171, 0.6179, 0.7091], ["Ti", 0.1058, 0.3912, 0.734], ["O", 0.1242, 0.51, 0.766], ["O", 0.2156, 0.7285, 0.7295], ["Ti", 0.8473, 0.4935, 0.8127], ["O", 0.5092, 0.5061, 0.9591], ["O", 0.7098, 0.4421, 0.7799], ["O", 0.828, 0.5213, 0.7263], ["Hf", 0.8442, 0.3497, 0.9359], ["O", 0.2939, 0.1139, 0.9574], ["O", 0.782, 0.1562, 0.9591], ["O", 0.9836, 0.0114, 0.7263], ["O", 0.3122, 0.5147, 0.7344], ["O", 0.9791, 0.7653, 0.7269], ["O", 0.1939, 0.3567, 0.9592], ["O", 0.1236, 0.8564, 0.7833], ["O", 0.5896, 0.8139, 0.7919], ["Ti", 0.3609, 0.5314, 0.6942], ["O", 0.9954, 0.5931, 0.6701], ["Ti", 0.424, 0.6018, 0.8741], ["O", 0.7901, 0.0544, 0.7916], ["O", 0.527, 0.7627, 0.8488], ["Ti", 0.6671, 0.487, 0.7037], ["Hf", 0.0954, 0.674, 0.8568], ["O", 0.344, 0.8529, 0.9127], ["Ti", 0.2885, 0.9626, 0.7644], ["O", 0.1737, 0.0948, 0.8973], ["Hf", 0.5992, 0.9684, 0.7631], ["Ti", 0.3567, 0.2605, 0.88], ["Ti", 0.9863, 0.8598, 0.8049], ["Ti", 0.9261, 0.0404, 0.7636], ["O", 0.654, 0.8505, 0.9601], ["O", 0.763, 0.6045, 0.675], ["O", 0.3309, 0.6445, 0.9599], ["Ti", 0.9731, 0.6898, 0.9276], ["O", 0.681, 0.3098, 0.8342], ["O", 0.4933, 0.4948, 0.6798], ["O", 0.4863, 0.9946, 0.9596], ["O", 0.9696, 0.2734, 0.9142], ["O", 0.6548, 0.6013, 0.7354], ["O", 0.9994, 0.5087, 0.9579], ["Hf", 0.0918, 0.1882, 0.9265], ["Ti", 0.307, 0.6631, 0.7611], ["O", 0.8011, 0.1103, 0.8467], ["O", 0.0166, 0.2309, 0.7524], ["Ti", 0.2377, 0.6915, 0.9289], ["O", 0.4538, 0.0093, 0.7323], ["O", 0.2399, 0.0319, 0.7304], ["Ti", 0.8216, 0.1306, 0.8872], ["O", 0.8204, 0.5044, 0.9128], ["O", 0.4233, 0.1487, 0.8936], ["O", 0.1531, 0.5225, 0.8513], ["O", 0.4011, 0.4505, 0.8589], ["O", 0.8647, 0.5441, 0.8547], ["Hf", 0.9637, 0.8982, 0.8785], ["O", 0.3015, 0.3409, 0.9124], ["Ti", 0.8375, 0.9972, 0.6969], ["O", 0.7515, 0.2634, 0.8933], ["O", 0.3141, 0.625, 0.802], ["O", 0.0425, 0.6027, 0.813], ["Ti", 0.4164, 0.8125, 0.8218]]}, "structure_after_r2scan": {"lattice_angstrom": [[9.567, 5.524, 0.0], [-9.567, 5.524, 0.0], [0.0, 0.0, 44.079]], "sites_fractional": [["Ga", 0.9995, 0.5037, 0.6342], ["Ga", 0.1648, 0.8307, 0.6383], ["Ga", 0.0005, 0.9955, 0.6341], ["Ga", 0.1692, 0.3371, 0.6369], ["Ga", 0.3389, 0.6715, 0.6353], ["Ga", 0.3332, 0.1662, 0.6362], ["Ga", 0.5046, 0.5019, 0.6375], ["Ga", 0.6729, 0.8373, 0.6374], ["Ga", 0.4983, 0.001, 0.6361], ["Ga", 0.6642, 0.3314, 0.6381], ["Ga", 0.8309, 0.6611, 0.6363], ["Ga", 0.8387, 0.1658, 0.6371], ["N", 0.1722, 0.6699, 0.6218], ["N", 0.3301, 0.998, 0.6218], ["N", 0.1674, 0.1691, 0.6225], ["N", 0.3381, 0.5033, 0.6222], ["N", 0.5055, 0.8379, 0.6223], ["N", 0.4999, 0.3342, 0.6224], ["N", 0.6666, 0.6686, 0.6222], ["N", 0.8368, 0.0009, 0.6206], ["N", 0.6697, 0.167, 0.6235], ["N", 0.8271, 0.4939, 0.6209], ["N", 0.9987, 0.8259, 0.6217], ["N", 0.0026, 0.3368, 0.6226], ["Ga", 0.168, 0.6681, 0.5776], ["Ga", 0.3323, 0.9992, 0.5778], ["Ga", 0.1671, 0.1675, 0.5778], ["Ga", 0.3345, 0.5006, 0.5778], ["Ga", 0.5015, 0.8343, 0.5778], ["Ga", 0.5004, 0.334, 0.578], ["Ga", 0.6664, 0.6671, 0.578], ["Ga", 0.8332, 0.9999, 0.5772], ["Ga", 0.6675, 0.1673, 0.5784], ["Ga", 0.8315, 0.4989, 0.5773], ["Ga", 0.9998, 0.8315, 0.5776], ["Ga", 0.0003, 0.3336, 0.5779], ["N", 0.0, 0.5, 0.5631], ["N", 0.1667, 0.8333, 0.5631], ["N", 0.0, 0.0, 0.5631], ["N", 0.1667, 0.3333, 0.5631], ["N", 0.3333, 0.6667, 0.5631], ["N", 0.3333, 0.1667, 0.5631], ["N", 0.5, 0.5, 0.5631], ["N", 0.6667, 0.8333, 0.5631], ["N", 0.5, 0.0, 0.5631], ["N", 0.6667, 0.3333, 0.5631], ["N", 0.8333, 0.6667, 0.5631], ["N", 0.8333, 0.1667, 0.5631], ["Ga", 0.0, 0.5, 0.5187], ["Ga", 0.1667, 0.8333, 0.5187], ["Ga", 0.0, 0.0, 0.5187], ["Ga", 0.1667, 0.3333, 0.5187], ["Ga", 0.3333, 0.6667, 0.5187], ["Ga", 0.3333, 0.1667, 0.5187], ["Ga", 0.5, 0.5, 0.5187], ["Ga", 0.6667, 0.8333, 0.5187], ["Ga", 0.5, 0.0, 0.5187], ["Ga", 0.6667, 0.3333, 0.5187], ["Ga", 0.8333, 0.6667, 0.5187], ["Ga", 0.8333, 0.1667, 0.5187], ["N", 0.1667, 0.6667, 0.5042], ["N", 0.3333, 1.0, 0.5042], ["N", 0.1667, 0.1667, 0.5042], ["N", 0.3333, 0.5, 0.5042], ["N", 0.5, 0.8333, 0.5042], ["N", 0.5, 0.3333, 0.5042], ["N", 0.6667, 0.6667, 0.5042], ["N", 0.8333, 1.0, 0.5042], ["N", 0.6667, 0.1667, 0.5042], ["N", 0.8333, 0.5, 0.5042], ["N", 0.0, 0.8333, 0.5042], ["N", 1.0, 0.3333, 0.5042], ["Ga", 0.1667, 0.6667, 0.4598], ["Ga", 0.3333, 1.0, 0.4598], ["Ga", 0.1667, 0.1667, 0.4598], ["Ga", 0.3333, 0.5, 0.4598], ["Ga", 0.5, 0.8333, 0.4598], ["Ga", 0.5, 0.3333, 0.4598], ["Ga", 0.6667, 0.6667, 0.4598], ["Ga", 0.8333, 1.0, 0.4598], ["Ga", 0.6667, 0.1667, 0.4598], ["Ga", 0.8333, 0.5, 0.4598], ["Ga", 0.0, 0.8333, 0.4598], ["Ga", 1.0, 0.3333, 0.4598], ["N", 0.0, 0.5, 0.4452], ["N", 0.1667, 0.8333, 0.4452], ["N", 0.0, 0.0, 0.4452], ["N", 0.1667, 0.3333, 0.4452], ["N", 0.3333, 0.6667, 0.4452], ["N", 0.3333, 0.1667, 0.4452], ["N", 0.5, 0.5, 0.4452], ["N", 0.6667, 0.8333, 0.4452], ["N", 0.5, 0.0, 0.4452], ["N", 0.6667, 0.3333, 0.4452], ["N", 0.8333, 0.6667, 0.4452], ["N", 0.8333, 0.1667, 0.4452], ["Ga", 0.0, 0.5, 0.4008], ["Ga", 0.1667, 0.8333, 0.4008], ["Ga", 0.0, 0.0, 0.4008], ["Ga", 0.1667, 0.3333, 0.4008], ["Ga", 0.3333, 0.6667, 0.4008], ["Ga", 0.3333, 0.1667, 0.4008], ["Ga", 0.5, 0.5, 0.4008], ["Ga", 0.6667, 0.8333, 0.4008], ["Ga", 0.5, 0.0, 0.4008], ["Ga", 0.6667, 0.3333, 0.4008], ["Ga", 0.8333, 0.6667, 0.4008], ["Ga", 0.8333, 0.1667, 0.4008], ["N", 0.1667, 0.6667, 0.3863], ["N", 0.3333, 1.0, 0.3863], ["N", 0.1667, 0.1667, 0.3863], ["N", 0.3333, 0.5, 0.3863], ["N", 0.5, 0.8333, 0.3863], ["N", 0.5, 0.3333, 0.3863], ["N", 0.6667, 0.6667, 0.3863], ["N", 0.8333, 1.0, 0.3863], ["N", 0.6667, 0.1667, 0.3863], ["N", 0.8333, 0.5, 0.3863], ["N", 0.0, 0.8333, 0.3863], ["N", 1.0, 0.3333, 0.3863], ["H", 0.3333, 1.0, 0.3632], ["H", 0.1667, 0.1667, 0.3632], ["H", 0.3333, 0.5, 0.3632], ["H", 0.5, 0.8333, 0.3632], ["H", 0.6667, 0.6667, 0.3632], ["H", 0.6667, 0.1667, 0.3632], ["H", 0.8333, 0.5, 0.3632], ["H", 0.0, 0.8333, 0.3632], ["H", 1.0, 0.3333, 0.3632], ["Ga", 0.0001, 0.5027, 0.0], ["Ga", 0.1642, 0.8293, 0.9977], ["Ga", 0.0005, 0.0064, 0.9986], ["Ga", 0.1687, 0.335, 0.001], ["Ga", 0.3344, 0.6652, 0.0023], ["Ga", 0.3275, 0.1617, 0.9985], ["Ga", 0.5013, 0.4979, 0.002], ["Ga", 0.6653, 0.8345, 0.001], ["Ga", 0.4923, 0.9987, 0.9999], ["Ga", 0.6658, 0.3335, 0.9984], ["Ga", 0.8348, 0.6672, 0.0001], ["Ga", 0.8269, 0.164, 0.0009], ["N", 0.1666, 0.6665, 0.0145], ["N", 0.3267, 0.995, 0.0143], ["N", 0.1673, 0.1688, 0.015], ["N", 0.3357, 0.4998, 0.0159], ["N", 0.4979, 0.8345, 0.0152], ["N", 0.4973, 0.3283, 0.0138], ["N", 0.6682, 0.6682, 0.0144], ["N", 0.8326, 0.0011, 0.0149], ["N", 0.6605, 0.1652, 0.0148], ["N", 0.833, 0.5004, 0.0148], ["N", 0.0016, 0.837, 0.0128], ["N", 0.9977, 0.3326, 0.0134], ["Ga", 0.1664, 0.6672, 0.0588], ["Ga", 0.3322, 0.9991, 0.0585], ["Ga", 0.1671, 0.1667, 0.0587], ["Ga", 0.3336, 0.4997, 0.0596], ["Ga", 0.5, 0.8342, 0.0591], ["Ga", 0.4995, 0.3315, 0.0584], ["Ga", 0.6674, 0.6672, 0.059], ["Ga", 0.8339, 0.0004, 0.0589], ["Ga", 0.6654, 0.1666, 0.0587], ["Ga", 0.833, 0.4998, 0.0587], ["Ga", 0.0009, 0.8345, 0.0579], ["Ga", 0.9997, 0.3332, 0.0585], ["N", 0.0, 0.5, 0.0734], ["N", 0.1667, 0.8333, 0.0734], ["N", 0.0, 0.0, 0.0734], ["N", 0.1667, 0.3333, 0.0734], ["N", 0.3333, 0.6667, 0.0734], ["N", 0.3333, 0.1667, 0.0734], ["N", 0.5, 0.5, 0.0734], ["N", 0.6667, 0.8333, 0.0734], ["N", 0.5, 0.0, 0.0734], ["N", 0.6667, 0.3333, 0.0734], ["N", 0.8333, 0.6667, 0.0734], ["N", 0.8333, 0.1667, 0.0734], ["Ga", 0.0, 0.5, 0.1178], ["Ga", 0.1667, 0.8333, 0.1178], ["Ga", 0.0, 0.0, 0.1178], ["Ga", 0.1667, 0.3333, 0.1178], ["Ga", 0.3333, 0.6667, 0.1178], ["Ga", 0.3333, 0.1667, 0.1178], ["Ga", 0.5, 0.5, 0.1178], ["Ga", 0.6667, 0.8333, 0.1178], ["Ga", 0.5, 0.0, 0.1178], ["Ga", 0.6667, 0.3333, 0.1178], ["Ga", 0.8333, 0.6667, 0.1178], ["Ga", 0.8333, 0.1667, 0.1178], ["N", 0.1667, 0.6667, 0.1324], ["N", 0.3333, 1.0, 0.1324], ["N", 0.1667, 0.1667, 0.1324], ["N", 0.3333, 0.5, 0.1324], ["N", 0.5, 0.8333, 0.1324], ["N", 0.5, 0.3333, 0.1324], ["N", 0.6667, 0.6667, 0.1324], ["N", 0.8333, 1.0, 0.1324], ["N", 0.6667, 0.1667, 0.1324], ["N", 0.8333, 0.5, 0.1324], ["N", 0.0, 0.8333, 0.1324], ["N", 1.0, 0.3333, 0.1324], ["Ga", 0.1667, 0.6667, 0.1768], ["Ga", 0.3333, 1.0, 0.1768], ["Ga", 0.1667, 0.1667, 0.1768], ["Ga", 0.3333, 0.5, 0.1768], ["Ga", 0.5, 0.8333, 0.1768], ["Ga", 0.5, 0.3333, 0.1768], ["Ga", 0.6667, 0.6667, 0.1768], ["Ga", 0.8333, 1.0, 0.1768], ["Ga", 0.6667, 0.1667, 0.1768], ["Ga", 0.8333, 0.5, 0.1768], ["Ga", 0.0, 0.8333, 0.1768], ["Ga", 1.0, 0.3333, 0.1768], ["N", 0.0, 0.5, 0.1913], ["N", 0.1667, 0.8333, 0.1913], ["N", 0.0, 0.0, 0.1913], ["N", 0.1667, 0.3333, 0.1913], ["N", 0.3333, 0.6667, 0.1913], ["N", 0.3333, 0.1667, 0.1913], ["N", 0.5, 0.5, 0.1913], ["N", 0.6667, 0.8333, 0.1913], ["N", 0.5, 0.0, 0.1913], ["N", 0.6667, 0.3333, 0.1913], ["N", 0.8333, 0.6667, 0.1913], ["N", 0.8333, 0.1667, 0.1913], ["Ga", 0.0, 0.5, 0.2357], ["Ga", 0.1667, 0.8333, 0.2357], ["Ga", 0.0, 0.0, 0.2357], ["Ga", 0.1667, 0.3333, 0.2357], ["Ga", 0.3333, 0.6667, 0.2357], ["Ga", 0.3333, 0.1667, 0.2357], ["Ga", 0.5, 0.5, 0.2357], ["Ga", 0.6667, 0.8333, 0.2357], ["Ga", 0.5, 0.0, 0.2357], ["Ga", 0.6667, 0.3333, 0.2357], ["Ga", 0.8333, 0.6667, 0.2357], ["Ga", 0.8333, 0.1667, 0.2357], ["N", 0.1667, 0.6667, 0.2502], ["N", 0.3333, 1.0, 0.2502], ["N", 0.1667, 0.1667, 0.2502], ["N", 0.3333, 0.5, 0.2502], ["N", 0.5, 0.8333, 0.2502], ["N", 0.5, 0.3333, 0.2502], ["N", 0.6667, 0.6667, 0.2502], ["N", 0.8333, 1.0, 0.2502], ["N", 0.6667, 0.1667, 0.2502], ["N", 0.8333, 0.5, 0.2502], ["N", 0.0, 0.8333, 0.2502], ["N", 1.0, 0.3333, 0.2502], ["H", 0.3333, 1.0, 0.2733], ["H", 0.1667, 0.1667, 0.2733], ["H", 0.3333, 0.5, 0.2733], ["H", 0.5, 0.8333, 0.2733], ["H", 0.6667, 0.6667, 0.2733], ["H", 0.6667, 0.1667, 0.2733], ["H", 0.8333, 0.5, 0.2733], ["H", 0.0, 0.8333, 0.2733], ["H", 1.0, 0.3333, 0.2733], ["O", 0.6903, 0.1923, 0.7758], ["O", 0.6911, 0.3572, 0.9573], ["O", 0.8786, 0.1546, 0.6772], ["O", 0.7061, 0.8689, 0.6784], ["O", 0.367, 0.6871, 0.6785], ["Ti", 0.4707, 0.159, 0.702], ["O", 0.3498, 0.8995, 0.8427], ["O", 0.7914, 0.014, 0.7362], ["O", 0.5351, 0.3153, 0.7318], ["O", 0.6725, 0.0065, 0.903], ["O", 0.4783, 0.0043, 0.678], ["O", 0.0458, 0.4793, 0.7187], ["O", 0.627, 0.3157, 0.6803], ["O", 0.9428, 0.6799, 0.7941], ["O", 0.2049, 0.3839, 0.6779], ["O", 0.8784, 0.8937, 0.8379], ["Ti", 0.637, 0.9921, 0.943], ["Ti", 0.4201, 0.8529, 0.7076], ["Ti", 0.1786, 0.5333, 0.8195], ["O", 0.5079, 0.7969, 0.7348], ["O", 0.5417, 0.6232, 0.9105], ["O", 0.6064, 0.0063, 0.8181], ["O", 0.0046, 0.0502, 0.9589], ["Ti", 0.5404, 0.3287, 0.7735], ["O", 0.0835, 0.8573, 0.8452], ["Ti", 0.244, 0.2571, 0.8108], ["O", 0.4366, 0.1442, 0.7856], ["O", 0.8951, 0.8569, 0.773], ["Ti", 0.362, 0.4999, 0.9373], ["O", 0.2958, 0.5711, 0.9066], ["Hf", 0.67, 0.557, 0.9267], ["O", 0.9289, 0.3844, 0.8053], ["O", 0.4118, 0.8695, 0.7808], ["O", 0.106, 0.844, 0.9017], ["O", 0.0789, 0.6117, 0.9037], ["O", 0.9984, 0.9701, 0.6752], ["O", 0.1599, 0.8342, 0.6807], ["Ti", 0.7734, 0.2118, 0.8121], ["O", 0.0945, 0.0836, 0.7965], ["O", 0.3982, 0.3563, 0.7863], ["O", 0.5746, 0.4054, 0.8922], ["Ti", 0.7345, 0.921, 0.8237], ["O", 0.1682, 0.3664, 0.8212], ["Hf", 0.2945, 0.001, 0.9248], ["Ti", 0.8384, 0.6658, 0.7564], ["O", 0.3366, 0.153, 0.6779], ["O", 0.9413, 0.0527, 0.8945], ["O", 0.2964, 0.2061, 0.8446], ["O", 0.1561, 0.7977, 0.9543], ["Ti", 0.7166, 0.3943, 0.8727], ["O", 0.8485, 0.7428, 0.9049], ["O", 0.84, 0.6629, 0.9581], ["Ti", 0.1142, 0.949, 0.7066], ["Ti", 0.0386, 0.6385, 0.7076], ["Ti", 0.1124, 0.425, 0.7482], ["O", 0.1565, 0.5662, 0.7763], ["O", 0.2594, 0.7557, 0.7295], ["Ti", 0.8626, 0.5097, 0.8158], ["O", 0.5151, 0.5021, 0.9597], ["O", 0.7176, 0.4757, 0.7844], ["O", 0.8471, 0.5371, 0.7268], ["Hf", 0.8523, 0.3572, 0.9348], ["O", 0.2958, 0.1182, 0.9583], ["O", 0.7824, 0.1614, 0.9591], ["O", 0.0247, 0.0356, 0.7265], ["O", 0.3061, 0.5189, 0.7371], ["O", 0.0075, 0.7841, 0.7279], ["O", 0.2014, 0.3552, 0.9595], ["O", 0.1792, 0.9025, 0.7854], ["O", 0.6397, 0.8276, 0.7909], ["Ti", 0.3508, 0.5208, 0.6954], ["O", 0.9889, 0.5688, 0.6715], ["Ti", 0.447, 0.6253, 0.8738], ["O", 0.8326, 0.0757, 0.7921], ["O", 0.5725, 0.7956, 0.8503], ["Ti", 0.6814, 0.4997, 0.7051], ["Hf", 0.1816, 0.7557, 0.8656], ["O", 0.3268, 0.8306, 0.9063], ["Ti", 0.3407, 0.9903, 0.7648], ["O", 0.1801, 0.0868, 0.8998], ["Hf", 0.6378, 0.9892, 0.7654], ["Ti", 0.3683, 0.258, 0.883], ["Ti", 0.0273, 0.8781, 0.8051], ["Ti", 0.9578, 0.056, 0.7638], ["O", 0.6562, 0.8589, 0.9601], ["O", 0.7745, 0.6161, 0.6759], ["O", 0.3348, 0.6408, 0.9605], ["Ti", 0.9747, 0.6889, 0.9262], ["O", 0.6995, 0.3114, 0.834], ["O", 0.4952, 0.5016, 0.6812], ["O", 0.4762, 0.9881, 0.9569], ["O", 0.9781, 0.2755, 0.9158], ["O", 0.6782, 0.6163, 0.7366], ["O", 0.0093, 0.5147, 0.9576], ["Hf", 0.0991, 0.187, 0.9275], ["Ti", 0.3524, 0.6902, 0.7627], ["O", 0.8304, 0.1292, 0.8467], ["O", 0.0559, 0.2503, 0.758], ["Ti", 0.2348, 0.6769, 0.9292], ["O", 0.5013, 0.0254, 0.7328], ["O", 0.2848, 0.0418, 0.7285], ["Ti", 0.8372, 0.1419, 0.8871], ["O", 0.8248, 0.5101, 0.9115], ["O", 0.4304, 0.1423, 0.8966], ["O", 0.2967, 0.6522, 0.8527], ["O", 0.4208, 0.477, 0.8584], ["O", 0.814, 0.5575, 0.8516], ["Hf", 0.9812, 0.9076, 0.8787], ["O", 0.3064, 0.3401, 0.9119], ["Ti", 0.8595, 0.006, 0.6969], ["O", 0.7742, 0.2804, 0.8918], ["O", 0.3711, 0.6468, 0.8019], ["O", 0.0615, 0.5949, 0.8364], ["Ti", 0.4474, 0.8326, 0.8254]]}, "definitions": "The barrier for holes is the channel's valence edge less the insulator's, and that for electrons is the insulator's conduction edge less the channel's. By our own rule, the glass's valence edge passes over one filled level for every 20 anions, which in oxides usually puts it 0.2 to 0.7 eV under the highest, and with nitrogen can put it further. Its conduction edge passes over up to as many empty levels that are spread over fewer than ten atoms.", "run_times": ["r²SCAN and HSE06 on the channel's crystal (4 atoms): 11 s on 16 vCPUs (Intel Xeon).", "melt, quench and vibrations of the glass with PET-MAD, 6 runs (105 atoms): 1,801 to 2,863 s each on 4 vCPUs (AMD EPYC).", "r²SCAN relaxation of the glass in the DFT code, 6 runs (105 atoms): 238 to 705 s each on 16 vCPUs (AMD EPYC, Intel Xeon).", "levels of the glass in the DFT code, once with HSE06 and twice with dielectric-dependent PBE0, 6 runs (105 atoms): 349 to 1,155 s each on 16 vCPUs (AMD EPYC, Intel Xeon).", "melt and quench of the insulator on the channel with PET-MAD, 10 runs (282 atoms): 697 to 2,134 s each on 16 vCPUs (AMD EPYC, Intel Xeon).", "r²SCAN relaxation of the stack in the DFT code, 10 runs (372 atoms): 369 to 894 s each on 16 vCPUs (AMD EPYC)."]}